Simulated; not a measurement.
{"formula": "Cr3C2", "space_group": "Pnma", "property": "a calculation that gave no result", "of": {"calculation": "a swap", "settings": {"elements": "electronegative"}}, "method": {"name": "a swap, for the crystal as relaxed in r²SCAN", "program": "dft"}, "notes": ["Those differ slightly, which adds to the error of any difference between the runs, and can by itself fail a check.", "The remaining notes are on the crystal's structure and ground state.", "r²SCAN can give a metal moments that are too large, or that the real one lacks, and can choose the wrong order."], "caution": "The crystal's structure or ground state is in some doubt; see the notes after the results.", "structure": {"cell": {"a": 5.543, "b": 2.795, "c": 11.504}, "sites": [["Cr", "4c", 0.0233, 0.25, 0.0971], ["Cr", "4c", 0.181, 0.25, 0.7269], ["Cr", "4c", 0.3674, 0.25, 0.9303], ["C", "4c", 0.0982, 0.25, 0.294], ["C", "4c", 0.2338, 0.25, 0.5461]], "relaxed_in": "r²SCAN", "starting_structure": "a measured one from the Crystallography Open Database"}, "ground_state": {"method": "r²SCAN", "program": "dft", "energy_above_hull_meV_per_atom": 0, "magnetic_order": "antiferromagnetic"}, "notes_on_the_results": {"notes": ["The calculation didn't finish.", "The remaining notes are on the crystal's structure and ground state.", "Learned potentials relaxed some other structures of this formula and put them higher, and DFT didn't calculate them, so one may still be lower."]}, "run_times": {"this_calculation": ["Choice of a supercell: 2 s on 16 vCPUs (AMD EPYC).", "The learned potential PET-OMat, relaxations of a supercell with an antisite pair (120 atoms, 9 defect positions): 64 s on 16 vCPUs (AMD EPYC).", "r²SCAN relaxation in a fixed cell, 9 runs (120 atoms, 16 k-points, spin-polarised): from 3.1 min (2 steps) to 38 min (23 steps) on 16 vCPUs (AMD EPYC), summing to 2.3 h.", "r²SCAN single point, 3 runs (120 atoms, 16 k-points, spin-polarised): 20 to 45 min each on 16 vCPUs (AMD EPYC), summing to 97 min.", "r²SCAN single point, 2 runs (120 atoms, 16 k-points, spin-polarised): 91 min to 2.3 h each on 32 vCPUs (Intel Xeon).", "r²SCAN single point (20 atoms, 96 k-points, spin-polarised): 36 s on 4 vCPUs (AMD EPYC).", "r²SCAN single point, 4 runs (spin-polarised): from 64 s (20 atoms, 864 k-points) to 7.0 min (120 atoms, 16 k-points) on 16 vCPUs (AMD EPYC), summing to 15 min.", "r²SCAN relaxation in a fixed cell, unfinished (120 atoms, 16 k-points, spin-polarised): 5.0 h on 16 vCPUs (AMD EPYC).", "r²SCAN relaxation in a fixed cell, 2 runs (120 atoms, 16 k-points, spin-polarised): 3.0 h (13 steps) and 4.2 h (16 steps) on 16 vCPUs (AMD EPYC).", "r²SCAN single point, with its SCF unconverged, 2 runs (120 atoms, 16 k-points, spin-polarised): 90 min to 1.7 h each on 16 vCPUs (AMD EPYC).", "Together these used 433 vCPU-hours."]}}